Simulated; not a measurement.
{"formula": "Zn3Al", "space_group": "Pmmm", "property": "optical response and colour of a metal", "method": {"name": "r²SCAN", "program": "dft", "known_error": "In our tests on 21 metals, its reflectance near 633 nm missed the measured one by 4 percentage points in the median, but by 19 to 28 in copper, TiN and AuAl₂, and in an earlier test by 38 in VN."}, "notes": ["The spectrum is that of independent particles, without local fields or spin–orbit coupling. The free electrons' damping isn't calculated, but taken as 0.1 eV. The transitions between bands are smeared by 0.1 eV, and their lifetimes, which would smooth peaks and dips, are left out.", "A reflectance is a flat surface's at normal incidence, and the colour is that of its mirror reflection in daylight. They and ε are means over polarisations. The film is free-standing and has that mean ε, and the sunlight is AM1.5G. The sphere is far smaller than the wavelength, and a value for a range is a mean over photon energy. The dip is the lowest clear local minimum from 390 to 750 nm, and its place is only rough.", "The lowest plasmon is taken as the first energy at which ε₁ rises through zero with an ε₂ under 2, or under 5 if that zero is sharp. The strongest peak of energy loss can lie far higher. Over 8 eV ε₁ often grazes zero, so the plasmon can be many eV wide, and another zero could have counted. Its energy hasn't been tested against measurement."], "values": {"unscreened_plasma_energy_of_free_electrons_eV": 11.2, "least_unscreened_plasma_energy_over_polarisations_eV": 10.84, "polarisation_of_plasmon_and_onset": "none, as they are those of the mean ε", "lowest_plasmon_eV": 13.28, "interband_onset_eV": null, "reflectance_percent": {"450 nm": 80, "550 nm": 75, "633 nm": 89, "650 nm": 91}, "permittivity_at_633_nm": {"ε1": -27, "ε2": 8.8}, "dip_in_reflectance": {"wavelength_nm": 520, "reflectance_percent": 75}, "interband_ε2": {"0.5 eV": 117, "0.75 eV": 48, "1 eV": 25, "1.25 eV": 11, "1.5 eV": 6.3, "2 eV": 8.2, "3 eV": 11, "5 eV": 1.5}, "plasmonic_quality_−ε1/ε2_at_633_nm": 3.0, "colour_CIELAB": {"L*": 91, "a*": 7, "b*": -1, "C*": 7}, "sunlight_absorbed_by_an_opaque_piece_percent": 10, "daylight_through_a_10_nm_film_percent": 18, "width_of_hyperbolic_range_eV": 0.0, "absorption_of_a_small_sphere_in_water_um2_per_um3": {"400 to 700 nm": 6.4, "700 to 1350 nm": 0.38}, "mean_interband_ε2_from_800_to_2500_nm": 32}, "structure": {"cell": {"a": 2.788, "b": 3.892, "c": 5.479}, "sites": [["Zn", "1a", 0, 0, 0], ["Zn", "2t", 0.5, 0.5, 0.2474], ["Al", "1c", 0, 0, 0.5]], "relaxed_in": "r²SCAN", "starting_structure": "a calculated one from the Alexandria database"}, "ground_state": {"method": "r²SCAN", "program": "dft", "energy_above_hull_meV_per_atom": 37, "magnetic_order": "none"}, "notes_on_the_results": {"notes": ["The free electrons' plasma energy is 11.20 eV (10.8 along a, 11.6 along b and 11.1 along c). With the transitions between bands, the lowest plasmon lies at 13.28 eV, where the mean ε₁ rises through zero and ε₂, with the free electrons' part, is 0.60.", "Up to 8 eV, the mean ε₂ of the transitions between bands has a local peak of 20 at 2.6 eV. It is already over 1 at 0.3 eV, the lowest energy that is looked at, so no onset is given. A clear window, in which it stays under 1 just above the plasmon, is looked for only where the plasmon lies under 5 eV.", "Between 0.5 and 5 eV, a small sphere of it in water absorbs with its most prominent peak at 2.44 eV, where its cross-section for each volume is 8.1 μm² per μm³ and ε is −19 + 21i for the polarisation that absorbs most. By 5 eV that cross-section has risen further, to 45. The sphere's plasmon needs ε₁ near −3.5 and a small ε₂."]}, "run_times": {"this_property": ["r²SCAN single point with independent-particle optics (4 atoms, 1,008 k-points, 504-point k-mesh for the optics, 42 bands, k·p interpolation between the k-points): 62 s on 4 vCPUs (AMD EPYC)."]}}